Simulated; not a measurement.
{"formula": "BaYAuS3", "space_group": "Cmcm", "property": "refractive index and optical absorption", "method": {"name": "r²SCAN by independent particles, moved to HSE06's gap, without excitons, local fields, phonons or spin–orbit coupling", "program": "dft", "known_error": "In our tests on 54 crystals with direct gaps over 1.2 eV, it missed the refractive index measured below the gap by 3% on average, while Abbe numbers were about a quarter too high, and absorption near the edge was often only half the measured."}, "notes": ["If p, d or f levels of Au form a band edge, spin–orbit coupling mixes them, which can brighten a weak or forbidden transition, though not one that parity forbids, and can shrink the spread between polarisations.", "The onsets share the error of HSE06's gap. In our tests on 150 semiconductors to which it gave 1 to 4 eV, HSE06 missed the measured gap by 0.3 eV on average, and was up to about 1 eV too narrow in ionic ones.", "Coordinates of k are in the reciprocal axes of the conventional cell.", "The remaining notes are on the crystal's structure and ground state.", "The gap in r²SCAN is typically 20 to 30% too narrow, by our tests."], "structure": {"cell": {"a": 4.101, "b": 13.729, "c": 10.342}, "sites": [["Ba", "4c", 0, 0.2541, 0.25], ["Y", "4a", 0, 0, 0], ["Au", "4c", 0, 0.5402, 0.25], ["S", "4c", 0, 0.9248, 0.25], ["S", "8f", 0, 0.3651, 0.5484]], "relaxed_in": "r²SCAN", "starting_structure": "a calculated one from the Open Quantum Materials Database"}, "values": {"refractive_index_at_long_wavelengths": 2.52, "electronic_permittivity": 6.38, "refractive_index_at_589_nm": 2.7, "refractive_index_at_589_nm_by_polarisation": {"along a": 2.72, "along b": 2.64, "along c": 2.73}, "birefringence_at_long_wavelengths": 0.074, "birefringence_at_589_nm": 0.092, "abbe_number": null, "onset_of_direct_absorption_at_1_per_μm_eV": 2.79, "onset_above_band_gap_eV": 0.3, "onset_of_direct_absorption_at_10_per_μm_eV": 3.54, "direct_absorption_at_589_nm_per_μm": 0, "efficiency_of_an_ideal_solar_cell_0.5_μm_thick_by_direct_absorption_percent": 6.5}, "ground_state": {"method": "r²SCAN", "program": "dft", "energy_above_hull_meV_per_atom": 72, "magnetic_order": "none"}, "notes_on_the_results": {"notes": ["Every transition is moved up by 0.55 eV, which makes the least direct gap 2.65 eV, as in HSE06. The band gap in HSE06 is 2.48 eV, and without phonons nothing is absorbed between the two.", "The transition across r²SCAN's least direct gap, at the zone-boundary point k = (0, 1, 0), is weak: its Kane energy 2|p|²/m is 0.02 eV, as a mean over polarisations (0.05 along a, 0.00 along b and 0.00 along c). The first transition at that point whose mean Kane energy is 1 eV or more lies 1.09 eV higher.", "Some polarisation reaches 1 per μm at 2.73 eV, and at 3.04 eV all of them do, a spread of 0.31 eV. By axis, it is first reached at 2.73 eV along a, 3.04 eV along b and 2.79 eV along c.", "Up to 10 eV, the mean ε₂, smoothed by 0.1 eV, has a peak of 13 at 4.5 eV.", "The mean index rises by 0.1630 from 656 to 486 nm, for an Abbe number of 10.4, which doesn't count, since the crystal absorbs at or near those wavelengths.", "Sunlight (AM1.5G) offers 6.4 mA/cm² above the band gap of 2.48 eV, of which a film 500 nm thick on a mirror, with no reflection at its front, absorbs 3.3 by direct transitions. With only the radiative loss of a perfect absorber with that gap, a film's efficiency would be 6.5%.", "The remaining notes are on the crystal's structure and ground state.", "The crystal's relaxation began in space group Pnma with 24 atoms in the primitive cell, and ended within 0.03 Å of the higher symmetry of space group Cmcm."]}, "run_times": {"this_property": ["HSE06 single point with band energies (12 atoms, 48 k-points, bands at 1 k-point): 31 s on 16 vCPUs (Intel Xeon).", "r²SCAN single point with independent-particle optics (12 atoms, 81 k-points, 132 bands, k·p interpolation between the k-points): 2.6 min on 4 vCPUs (Intel Xeon).", "r²SCAN single point with independent-particle optics (12 atoms, 81 k-points, 1 k-point for the optics, 42 empty bands): 51 s on 4 vCPUs (Intel Xeon).", "Together these used 22 vCPU-minutes."]}}